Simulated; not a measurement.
{"formula": "AgUF6", "space_group": "R-3", "property": "magnetic ordering temperature, exchange couplings and magnons", "method": {"name": "r²SCAN+U (U = 1 eV on uranium) fit to collinear orders' energies, with a classical Monte Carlo", "program": "The DFT code and UppASD 6.0.2", "known_error": "Our tests had too few crystals with such spins to give its error."}, "notes": ["These values belong to the calculated collinear order, which may well not be the real one, and another order would have others.", "The couplings are from the energies of collinear orders, with the relaxed crystal held. 14 runs were made, in cells of up to 32 atoms. The k-meshes have 20 to 49 points.", "The Curie–Weiss temperature is much rougher than an ordering temperature, and can have the wrong sign where couplings compete.", "With the same couplings, quantum spins S would have mean-field and Curie–Weiss temperatures (S + 1)/S times as large as these classical ones.", "With a U the couplings and magnons may still be too strong. Classical spins order too low, which can hide that in the temperature.", "The remaining notes are on the crystal's structure and ground state.", "The ground state's moments on uranium are the spins alone, without the orbital moments that spin–orbit coupling brings. The real moments on uranium, and their order, may be quite different, or they may vanish.", "In our tests on UO₂, CeO₂ and CeF₃, the gap in r²SCAN+U was about 1 to 3 eV too narrow (against the measured gaps in Chen and Kaltsoyannis, J. Phys. Chem. C 126, 11426, 2022; Lukens et al., Chemical Science, 2023; and Itoh et al., Journal of Luminescence, 2009).", "With spin–orbit coupling a gap in r²SCAN+U is usually too narrow, so it needn't be nearer the real one than the gap without.", "r²SCAN+U can choose the wrong magnetic order, or give one to a crystal that really has none."], "caution": "Some of these results are doubtful; see the notes after them.", "values": {"curie_temperature_K": null}, "structure": {"cell": {"a": 5.336, "c": 17.185}, "sites": [["Ag", "3a", 0, 0, 0], ["U", "3b", 0, 0, 0.5], ["F", "18f", 0.0126, 0.3559, 0.2383]], "relaxed_in": "r²SCAN+U (U = 1 eV on uranium)", "starting_structure": "a calculated one from the Alexandria database"}, "ground_state": {"method": "r²SCAN+U", "program": "dft", "energy_above_hull_meV_per_atom": 9, "magnetic_order": "ferromagnetic", "kind_of_order_is_decided_in_this_method": false}, "notes_on_the_results": {"notes": ["Because of the f moments of U, none of the figures below is given as a value.", "They are fitted to E = −Σ J e·e over pairs of unit vectors, so a positive J favours parallel spins. There are 4 couplings, out to 9.2 Å, which take in those of longer bonds. Of the couplings, 1 is too small to tell from none, and taken as none. The fit misses the energies by 0.00 meV per spin, where those energies span 0.12 meV per spin. The spins are U 1.0 μB, by the orders' net moments. Spin–orbit coupling is left out, and the functional describes the f moments of U badly, so what follows may be far from the truth. One of the orders lies 0.12 meV per spin below the calculated order.", "The chief couplings in meV, each with the first atom's number of such neighbours: U–U −0.01 (6 at 5.34 Å), −0.02 (6 at 6.50 Å), 0.00 (6 at 8.41 Å).", "All of one atom's couplings add up to: U −0.16 meV.", "Cooled in UppASD, the model ends in another collinear order, 0.12 meV per spin below this order. In that state the U–U pairs at 6.50 Å that are parallel in this order have a mean cosine of −1.00, and the U–U pairs at 8.41 Å that are parallel in this order have a mean cosine of −1.00.", "In a classical Monte Carlo (UppASD) the cooled state orders at 0.24 K, against 0.33 K in mean field. That state isn't the collinear order that was calculated. The Curie–Weiss temperature is −0.62 K for these classical spins.", "The remaining notes are on the crystal's structure and ground state.", "The crystal lies 9 meV per atom above another structure of this formula, one from the Materials Project in space group P4_2/mcm.", "The magnetic order is undecided, since the lowest states are too close to rank with confidence.", "The gap depends on the order: in r²SCAN+U and on the same k-points, another state, with opposed spins and no net moment, has a gap that is 0.08 eV wider."]}, "run_times": {"this_property": ["r²SCAN+U single point, 12 runs (spin-polarised): from 12 s (16 atoms, 36 k-points) to 53 s (32 atoms, 20 k-points) on 16 vCPUs (Intel Xeon), summing to 7.0 min.", "r²SCAN+U single point, 2 runs (16 atoms, 49 k-points, spin-polarised): 25 to 31 s each on 4 vCPUs (Intel Xeon).", "UppASD, classical Heisenberg Monte Carlo temperature scan with the model's ground state (1 spin and 9 couplings per cell, supercells of some thousands of spins): 21 s on 16 vCPUs (Intel Xeon).", "Together these used 2.0 vCPU-hours."]}}